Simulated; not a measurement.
{"formula": "MgMo2O7", "space_group": "P2_1", "property": "spin–orbit splittings at the band edges", "method": {"name": "r²SCAN with spin–orbit coupling", "program": "dft", "known_error": "In our tests on 11 semiconductors with no atom heavier than tellurium, r²SCAN's split-off energies were typically 5% under the measured ones (in Carrier and Wei, arXiv:cond-mat/0403409), while its gaps are usually too narrow, and its spin splittings have had only one test against measurement (Sakano et al., arXiv:1205.3005)."}, "notes": ["The bands, and so the gap, were made self-consistent with spin–orbit coupling, with no atom moved.", "Coordinates of k are in the reciprocal axes of the conventional cell.", "The remaining notes are on the crystal's structure and ground state.", "In a wide-gap oxide of Ti, V, Nb, Ta, Mo or W, the gap in r²SCAN is typically 0 to 15% below the measured edge of absorption, by our tests."], "caution": "The crystal's structure or ground state is in some doubt; see the notes after the results.", "structure": {"cell": {"a": 6.824, "b": 6.564, "c": 7.281, "beta": 102.82}, "sites": [["Mg", "2a", 0.03, 0, 0.1012], ["Mo", "2a", 0.0915, 0.4927, 0.3444], ["Mo", "2a", 0.4431, 0.4013, 0.7664], ["O", "2a", 0.0199, 0.3087, 0.1625], ["O", "2a", 0.0788, 0.7163, 0.2144], ["O", "2a", 0.0777, 1.0094, 0.5148], ["O", "2a", 0.2562, 0.4794, 0.8806], ["O", "2a", 0.3286, 0.0278, 0.1458], ["O", "2a", 0.342, 0.454, 0.5043], ["O", "2a", 0.4769, 0.1467, 0.7914]], "relaxed_in": "r²SCAN", "starting_structure": "a calculated one from the Alexandria database"}, "values": {"r²SCAN_gap_without_the_coupling_eV": 4.03, "r²SCAN_gap_with_the_coupling_eV": 4.02, "valence_top_at": "zone-boundary point k = (0, 0.5, 0)", "conduction_bottom_at": "near k = (0.33, 0, 0.08)", "valence_spin_splitting_meV": 0, "conduction_spin_splitting_meV": 16, "conduction_spin_splitting_coefficient_α_eV_Å": 0.06}, "ground_state": {"method": "r²SCAN", "program": "dft", "energy_above_hull_meV_per_atom": 100, "magnetic_order": "none"}, "notes_on_the_results": {"notes": ["Without the coupling, neither edge is a threefold level that lies clear of the other bands, so no split-off energy is given.", "Spins at the valence edge: the band's two branches lie within 1 meV of each other. At the zone-boundary point k = (0, 0.5, 0) the level is fourfold, or nearly, so no one linear coefficient describes it.", "Spins at the conduction edge: the band's two branches lie 16 meV apart. The edge lies 0.158 Å⁻¹ from the zone-boundary point k = (0.5, 0, 0), where time reversal makes them meet, and 5.4 meV lower than the band there. Near that point they part by 2αk, with a linear coefficient α of 0.06 eV Å roughly along [1 0 0] and next to nothing across it. The spins keep mostly to one axis, along [1 0 −2]. Their component along it makes up 96% of their squared length, with each direction of k weighted by its splitting squared. By the same measure, Rashba's pattern makes up 33%.", "The remaining notes are on the crystal's structure and ground state.", "The crystal's relaxation moved far from the starting structure.", "Another structure of this formula, a measured one (COD 2106441) in space group P2_1/c, lies 94 meV per atom below the crystal."]}, "run_times": {"this_property": ["r²SCAN+SOC single point with band energies (20 atoms, 30 k-points, with a search for the band edges over many further k-points): 70 s on 16 vCPUs (AMD EPYC)."]}}